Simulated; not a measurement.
{"material": "P4/mcc NbTe₄(100) on P4/mcc TaTe₄(100)", "family": "joints between two conductors", "design": {"substrate": "TaTe4", "film": "NbTe4", "fit": 1}, "method": "One abrupt interface between two stoichiometric slabs in vacuum, at 0 K, with the film strained to the substrate. Indices are on the axes of each space group's standard setting. Each crystal was relaxed beforehand in r²SCAN+rVV10 in VASP. The learned potential PET-MAD ranked its faces and endings, and with D3 chose the arrangement, and but for magnetic metals and some other magnets set the film's thinning and inner displacements and each slab's far face, which DFT holds as they are. r²SCAN+rVV10 in our DFT code (PAW, 480 eV, dipole correction) relaxed up to 6 Å on each side of the interface, and the same atoms of each slab alone, for up to three pairs of endings. The values are those of the pair with the highest work of separation less the cost of its two cuts, which is the potential's less what the bare slabs gain in DFT.", "check_against_measurements": {"summary": "The works were compared with published values for 30 pairs. The 6 pairs of solid elements, whose values rest on estimated surface energies, were 0.27 J/m² off (root mean square), but the 24 of a metal on a carbide, nitride or boride, mostly measured as liquid drops and then raised by 28% (the median by which the solid metals' calculated surface energies exceed their liquids' measured surface tensions), were 1.3 J/m² too high on average, and their differences hardly beat predicting none (1.15 against 1.26 J/m²). The work functions of 41 faces, nearly all of elements, were 0.31 eV off, and 0.11 eV too low on average. Works between other compounds, and the distance, are unchecked. About a fifth of the library was added after this comparison: most of its magnets, ordered alloys and semimetals, every crystal of over 24 atoms, and those with Pr, Nd or a noble gas.", "properties": {"work of separation": {"bar": "missed, with an error in a change of 1.18 J/m², against a bar of 0.45 and 1.44 for predicting no change", "least_change_taken_as_resolved": "1.45 J/m²"}, "contact potential": {"bar": "missed, with an error in a change of 0.41 eV, against a bar of 0.30 and 0.82 for predicting no change", "least_change_taken_as_resolved": "0.45 eV"}}}, "warnings": ["Nothing tests how far the two crystals would react in time, or whether this interface could be grown. Other faces, endings or oxygen contents can give very different values."], "substrate": {"formula": "TaTe4", "space_group": "P4/mcc", "lattice_lengths_A": [6.552, 6.552, 6.866], "face": "(100)", "cells_in_the_ending": 1, "outer_planes_before_relaxing": "Te₂, Te₂ at 1.2 Å, Ta₂ at 2.1 Å", "on_the_relaxed_bare_face": "each element's outermost atom lies at a depth of 0.0 Å for Te and 2.2 Å for Ta", "bare_work_function_eV": 4.91}, "film": {"formula": "NbTe4", "space_group": "P4/mcc", "lattice_lengths_A": [6.55, 6.55, 6.895], "face": "(100)", "cells_in_the_ending": 1, "outer_planes_before_relaxing": "Te₂, Te₂ at 1.2 Å, Nb₂ at 2.1 Å", "on_the_relaxed_bare_face": "each element's outermost atom lies at a depth of 0.0 Å for Te and 2.2 Å for Nb", "note": "The lattice lengths are the unstrained crystal's, and the bare levels the strained film's.", "bare_work_function_eV": 4.88}, "fit": "1 cell of NbTe₄(100) on 1 of TaTe₄(100), with [010] along [010], in 45.0 Å² and 40 atoms; the film is strained by +0.0% and −0.4% in the plane and +0.2% along its normal", "values": {"work_of_separation_J_per_m2": 0.54, "shortest_distance_across_A": 2.96, "contact_potential_eV": -0.03}, "standard_errors": {}, "definitions": {"work_of_separation_J_per_m2": "The energy to part the interface into two relaxed slabs, with the film still strained.", "shortest_distance_across_A": "The shortest distance between an atom of the substrate and one of the film.", "contact_potential_eV": "The film's work function less the substrate's, on the bare faces that join."}, "search": ["the learned potential PET-MAD, with D3's dispersion, relaxed 32 placings, and has a work of separation of 0.40 J/m² for this one", "TaTe₄ ends, before relaxing and in one cell of its face, in Te₂, Te₂ at 1.2 Å, Ta₂ at 2.1 Å", "NbTe₄ ends, before relaxing and in one cell of its face, in Te₂, Te₂ at 1.2 Å, Nb₂ at 2.1 Å"], "other_endings": [], "bonding": "shortest distance across 2.96 Å (Te–Te, the film's atom first); contacts within 1.17 times their covalent radii and 0.7 Å of both atoms' shortest: Te–Te 4.4 per nm² at 2.96 Å", "structure": {"cell_A": [[6.552, 0.0, 0.0], [0.0, 6.866, 0.0], [0.0, 0.0, 38.4]], "symbols": "Te Te Te Te Ta Ta Te Te Te Te Te Te Te Te Ta Ta Te Te Te Te Te Te Te Te Nb Nb Te Te Te Te Te Te Te Te Nb Nb Te Te Te Te", "substrate_atoms": 20, "positions_from_the_learned_potential_A": [[5.92, 0.0, 7.3], [0.63, 3.44, 7.31], [2.08, 0.0, 8.42], [4.46, 3.44, 8.41], [6.55, 5.16, 9.51], [6.55, 1.72, 9.51], [4.4, 0.01, 10.38], [2.15, 3.44, 10.38], [1.02, 0.0, 11.61], [5.52, 3.44, 11.61], [5.63, 6.86, 13.77], [0.91, 3.43, 13.77], [2.14, 6.86, 15.0], [4.4, 3.43, 15.0], [6.55, 5.15, 15.91], [6.55, 1.72, 15.91], [4.43, 6.86, 16.86], [2.12, 3.43, 16.86], [0.93, 6.86, 18.04], [5.62, 3.43, 18.04], [5.92, 3.41, 31.1], [0.64, 6.86, 31.1], [2.07, 3.42, 30.01], [4.49, 6.86, 30.01], [0.0, 5.14, 28.88], [0.0, 1.71, 28.88], [4.4, 3.42, 28.01], [2.16, 6.85, 28.02], [1.03, 3.42, 26.77], [5.52, 6.85, 26.77], [5.64, 3.42, 24.61], [0.92, 6.85, 24.61], [2.14, 3.42, 23.38], [4.42, 6.85, 23.38], [0.0, 5.14, 22.46], [0.0, 1.7, 22.47], [4.43, 3.42, 21.52], [2.12, 6.85, 21.51], [0.94, 3.42, 20.34], [5.61, 6.85, 20.34]], "relaxed_positions_A": [[5.92, 0.0, 7.3], [0.63, 3.44, 7.31], [2.08, 0.0, 8.42], [4.46, 3.44, 8.41], [6.55, 5.16, 9.51], [6.55, 1.72, 9.51], [4.4, 0.01, 10.38], [2.15, 3.44, 10.38], [1.02, 0.0, 11.61], [5.52, 3.44, 11.61], [5.63, 6.86, 13.81], [0.92, 3.43, 13.81], [2.12, 6.86, 15.03], [4.43, 3.43, 15.03], [6.55, 5.14, 15.94], [6.55, 1.71, 15.95], [4.45, 6.86, 16.88], [2.11, 3.43, 16.88], [0.93, 6.86, 18.07], [5.62, 3.43, 18.07], [5.91, 3.41, 31.17], [0.64, 6.86, 31.17], [2.07, 3.42, 30.08], [4.49, 6.86, 30.08], [0.0, 5.14, 28.95], [0.0, 1.71, 28.95], [4.4, 3.42, 28.08], [2.15, 6.85, 28.09], [1.03, 3.42, 26.84], [5.52, 6.85, 26.84], [5.64, 3.42, 24.64], [0.91, 6.85, 24.64], [2.14, 3.42, 23.41], [4.42, 6.85, 23.41], [0.0, 5.14, 22.5], [0.0, 1.7, 22.49], [4.44, 3.42, 21.56], [2.12, 6.85, 21.55], [0.94, 3.42, 20.37], [5.62, 6.85, 20.36]], "largest_force_eV_per_A": 0.039}, "run_times": ["structure search with the learned potential PET-MAD and D3 (40 atoms): 86 s on 16 vCPUs (Intel Xeon).", "r²SCAN+rVV10 relaxation of a slab in our DFT code, 3 runs (20 to 40 atoms): 38 to 87 s each on 16 vCPUs (AMD EPYC, Intel Xeon).", "r²SCAN+rVV10 single point of a slab in our DFT code, 3 runs (20 to 40 atoms): 24 to 54 s each on 16 vCPUs (AMD EPYC, Intel Xeon)."]}